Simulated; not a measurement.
{"kind": "the pinning of a ferroelectric domain wall by a point defect", "material": "ZrO₂", "phase": "the polar orthorhombic phase (Pca2₁), with its long axis a, its polar and spacer layers of oxygen stacked along b, and its polar axis c. Its non-polar parent is taken as the cubic fluorite", "condition": "on its own relaxed lattice", "wall": "180° wall on (010), with the tetragonal pattern reversed and the polar layers in register, which is locally Pbca", "domains": "B is A under the operation (a,b,−c) about a cation's site of the cubic fluorite. The tetragonal pattern is the oxygen columns' alternating shift along a.", "route": "As the wall moves, the threefold oxygens pass through the cations' plane, into the next tetrahedron along c. A layer that is half switched shears towards the monoclinic phase, and isn't counted as a form of this wall.", "defect": "Ge in place of Zr, neutral", "site": "at (0, 0, 0) of the non-polar parent's cell", "method": "Plane-wave PAW DFT at 0 K, with no applied field and no zero-point energy, in our DFT code, whose builds are named with the runs below. The main method is r²SCAN+rVV10, on whose forces the structures were relaxed. The periodic cell has 168 sites and two walls, and is 35 Å long. Its vectors are held at the clean cell's, midway through a step. The defect repeats every 7.3 Å along the wall, one to 54 Å², and every energy is for that area. One wall was put at 4 places, 5.1 Å apart. At each, the defect began on its own site, wherever the switching had carried that, and its diffusion wasn't searched. Deep in a domain the defect lies 11.4 Å or more from either wall. Each time DFT relaxed it, the learned potential PET-MAD then relaxed 11 shaken copies, and DFT tried the lowest other forms that it found, and those from the wall's other places, if any. PET-MAD also relaxed up to 8 starts each time with one nearby oxygen moved by about 1 Å. DFT tried up to three low forms from those, and any like forms from the other places, short of a hop, which lowered none of the structures. A wall's stated distance leaves out any slide or lean of under a fifth of a step. At its lowest place, the host's moves and any empty site count from a clean cell whose wall lies only about there, which can shift them by 0.1 Å or more. A climbing elastic band joins each place to the next. It began on the clean wall's path, and on another too where PET-MAD found a lower one from other orders of the moving rows. The values in r²SCAN, PBEsol, LDA and HSE06 are single points on the main method's structures, stretched to each one's own lattice, which tend to agree better than separate relaxations would. Our DFT code's energies are on a shifted 2×2×1 k-mesh, at a cutoff of 540 eV (510 in HSE06). Its search for lower electronic states was on for each of those points, which were closed shells, without spin.", "numerical_checks": "For 55 cases in AlN, GaN and ZnO, a cell of 1.5 or 2 times the area, with longer columns, changed 54 bindings by 0.012 eV on average (7% of their mean size, and 0.15 eV at most, though some under 0.04 eV rose by half or more), and one by 0.22 eV, or 46% (GaN's N vacancy with a charge of +3, which took another form in the wider cell). But the barrier through the defect, less the clean wall's, fell in 46 of the 47 that have one, on average by about 100% of its mean size, and in nine enough to change its sign. For three defects in PbTiO₃, at 2.25 times the area, those two changes were 27% and 87%. For six at HfO₂'s Pbca wall, at twice the area, they were 7% and 104%, and for a charged vacancy the second changed sign. At another of HfO₂'s (010) walls three bindings fell by 8 to 38%, most for a charged vacancy that had held the wall partway through a step. So barriers, and such bindings, hold only for the cell that is named. Other walls of fluorites, and the niobates, hadn't been compared so. In 16 cases VASP's bindings on the same structures differed by 4% on average. Three times as many shaken copies changed none of 15 defects in AlN, HfO₂ and PbTiO₃ by over 1 meV, but shakes can miss a lower form altogether. Only fluorites can have had such starts, and the method says if they did. ", "series": ["The 180° wall on (010), with the tetragonal pattern reversed and the polar layers in register, which is locally Pbca, moving so that the threefold oxygens pass through the cations' plane, into the next tetrahedron along c, in ZrO₂, on its own relaxed lattice, with a defect at (0, 0, 0) of the non-polar parent's cell, in a supercell of 168 sites, changing the defect", "The 180° wall on (010), with the tetragonal pattern reversed and the polar layers in register, which is locally Pbca, moving so that the threefold oxygens pass through the cations' plane, into the next tetrahedron along c, with Ge in place of a cation, neutral, at (0, 0, 0) of the non-polar parent's cell, in a supercell of 168 sites, changing the crystal"], "lab_check": "No measured wall energy, barrier or binding energy was found for HfO₂ or ZrO₂, so these values are unchecked. Of the first twelve 180° walls calculated in Hf₀.₅Zr₀.₅O₂, the main method's lowest is the one that is locally Pbca, which is the one that has been imaged (PMC8814215). That is a weak test, since earlier calculations agree. A preprint's line scans find more La at two of HfO₂'s walls than in the domains (arXiv:2603.15041), and our mark, set beforehand, was that La paired with a vacancy binds by over 0.05 eV at more than half of the walls. It does so at four of the six that were calculated, one of them by only 0.07 eV, and the other two give no binding, since the vacancy hops. That too is weak, as it tests only a sign, and our rule for telling a hop was settled after those runs.", "frame": "The wall lies in the xy plane, with the domain A above it and B below, and a step moves it upwards, so that B grows. From the non-polar parent, A's cations are shifted against its anions towards +x, and B's towards −x, and at a 90° wall both towards +z as well. A row is a line of atoms along x.", "meanings": "The binding energy is how far the lowest of the wall's places lies below the defect deep in the domain that it prefers. It's about zero or negative for a defect that repels the wall. The highest climb is the largest rise from any place to a later one as the wall passes, where steps beyond those calculated are taken to have the clean barrier.", "binding_energy_eV": {"r²SCAN+rVV10": -0.002, "r²SCAN": -0.002, "PBEsol": -0.003, "LDA": -0.003, "HSE06": -0.003}, "energy_deep_in_B_less_that_deep_in_A_eV": {"r²SCAN+rVV10": 0.001, "r²SCAN": 0.0, "PBEsol": 0.0, "LDA": 0.0, "HSE06": 0.0}, "clean_wall's_barrier_eV": {"r²SCAN+rVV10": 0.656, "r²SCAN": 0.688, "PBEsol": 0.65, "LDA": 0.69, "HSE06": 0.768}, "barrier_of_the_step_through_the_defect_upwards_and_downwards_eV": {"r²SCAN+rVV10": [0.838, 0.449], "r²SCAN": [0.914, 0.461], "PBEsol": [0.793, 0.46], "LDA": [0.755, 0.491], "HSE06": [1.013, 0.511]}, "highest_climb_to_pass_the_defect_upwards_and_downwards_eV": {"r²SCAN+rVV10": [1.062, 1.062], "r²SCAN": [1.146, 1.145], "PBEsol": [1.02, 1.02], "LDA": [1.007, 1.007], "HSE06": [1.269, 1.269]}, "agreement": "Every method puts the defect's binding energy to the wall within 0.02 of zero. The methods include one that is about zero for the barrier of the step through the defect, as the mean of its two directions, less the clean wall's, and span 100% of the largest value. The methods agree on the sign of the highest climb to pass the defect, in the harder direction, less the clean wall's barrier, and span 37% of the largest value.", "as_the_wall_passes": {"states": ["defect deep in A", "wall 8.8 Å below the defect", "top of band 1", "wall 3.8 Å below the defect", "top of band 2", "wall 1.2 Å above the defect", "top of band 3", "wall 6.3 Å above the defect", "defect deep in B"], "energies_eV": {"r²SCAN+rVV10": [0.0, 0.002, 0.756, 0.048, 0.886, 0.437, 1.062, 0.039, 0.001], "r²SCAN": [0.0, 0.002, 0.79, 0.053, 0.967, 0.506, 1.146, 0.043, 0.0], "PBEsol": [0.0, 0.003, 0.74, 0.042, 0.834, 0.375, 1.02, 0.03, 0.0], "LDA": [0.0, 0.003, 0.78, 0.038, 0.793, 0.302, 1.007, 0.025, 0.0], "HSE06": [0.0, 0.002, 0.873, 0.057, 1.07, 0.559, 1.269, 0.044, 0.0]}}, "in_r²SCAN+rVV10": {"clean_wall_energy_mJ_per_m2": -23, "single_domain": {"lattice_Å": {"a": 5.271, "b": 5.06, "c": 5.083}, "change_of_polarisation_as_the_wall_passes_by_Berry_phases_µC_per_cm2": 132.8}, "deep_in_A": {"Ge in place of Zr": {"distances_to_the_nearest_counter_ions_Å": [1.86, 1.88, 1.92, 1.95, 1.98, 2.14, 2.83, 3.29], "Bader_charge": 2.51}, "furthest_move_of_a_host_atom": "O, by 0.36 Å"}, "deep_in_B": {"Ge in place of Zr": {"distances_to_the_nearest_counter_ions_Å": [1.86, 1.88, 1.92, 1.95, 1.98, 2.14, 2.83, 3.29], "Bader_charge": 2.51}, "furthest_move_of_a_host_atom": "O, by 0.36 Å"}, "at_the_lowest_of_the_wall's_places": {"Ge in place of Zr": {"distances_to_the_nearest_counter_ions_Å": [1.86, 1.88, 1.92, 1.95, 1.98, 2.14, 2.84, 3.29], "Bader_charge": 2.51}, "furthest_move_of_a_host_atom": "O, by 0.36 Å"}}, "from_the_last_filled_level_to_the_first_empty_one_on_the_k-mesh_deep_in_A_deep_in_B_and_at_the_lowest_place_eV": {"r²SCAN+rVV10": [4.38, 4.38, 4.38], "HSE06": [5.5, 5.5, 5.5], "with_the_walls_and_no_defect": {"r²SCAN+rVV10": 4.53, "HSE06": 5.66}}, "structure_in_r²SCAN+rVV10": {"about": "The atoms within 3.9 Å of the defect at the lowest of the wall's places, in Å from it.", "atoms": ["Ge 0.000 0.000 0.000", "O 0.805 -0.977 -1.358", "O -1.611 0.367 -0.903", "O -0.892 -1.367 1.011", "O 1.338 0.661 1.250", "O 0.755 1.596 -0.889", "O -1.103 1.153 1.423", "O 1.597 -1.944 1.309", "Zr -2.385 2.183 0.109", "O -1.754 -2.263 -1.618", "Zr -2.289 -0.464 2.429", "Zr 2.643 2.102 0.057", "Zr 0.175 2.488 2.473", "Zr -2.429 -0.454 -2.594", "O 3.464 0.407 -0.937", "Zr 0.099 2.510 -2.604", "Zr 2.673 -0.488 2.444", "Zr 2.634 -0.445 -2.554", "Zr 0.091 -2.769 -2.516", "Zr 0.190 -2.815 2.464", "O 0.931 -1.051 3.521", "O -1.710 3.054 -1.601", "O 0.908 -3.670 -0.906"]}, "run_times": ["r²SCAN+rVV10 relaxation of the unit cell in our DFT code, with starts or steps proposed by the learned potential PET-MAD, and its Berry phases (12 atoms): 42 s on 8 vCPUs (AMD EPYC).", "r²SCAN+rVV10 relaxations and elastic bands of a clean wall in our DFT code, with starts or steps proposed by the learned potential PET-MAD and a rough term for long-range fields (84 atoms): 971 s on 16 vCPUs (AMD EPYC).", "r²SCAN+rVV10 single points in our DFT code, with a search for lower electronic states, 3 runs (84 to 168 atoms): 196 to 1,060 s each on 16 vCPUs (AMD EPYC).", "r²SCAN+rVV10 relaxations and elastic bands of the clean wall in the defect's cell, in our DFT code, with starts or steps proposed by the learned potential PET-MAD (168 atoms): 1,750 s on 16 vCPUs (AMD EPYC).", "r²SCAN+rVV10 relaxations of the defect with the wall at one place, in our DFT code, with starts or steps proposed by the learned potential PET-MAD, 6 runs (168 atoms): 143 to 468 s each on 16 vCPUs (AMD EPYC, Intel Xeon).", "r²SCAN+rVV10 relaxations in our DFT code, where the defect's forms at the wall's places differed, from each other's (168 atoms): 420 s on 16 vCPUs (AMD EPYC).", "a search by the learned potential PET-MAD for forms of the defect with one anion moved far, and r²SCAN+rVV10 relaxations in our DFT code of any low ones, 6 runs: 57 to 246 s each on 16 vCPUs (AMD EPYC, Intel Xeon).", "r²SCAN+rVV10 elastic bands of one step of the wall, in our DFT code, with starts or steps proposed by the learned potential PET-MAD, 3 runs (168 atoms): 691 to 1,478 s each on 16 vCPUs (AMD EPYC).", "r²SCAN relaxation of the unit cell in our DFT code, with starts or steps proposed by the learned potential PET-MAD, and its Berry phases (12 atoms): 49 s on 8 vCPUs (AMD EPYC).", "r²SCAN single points in our DFT code, with a search for lower electronic states, 2 runs (168 atoms): 416 to 1,221 s each on 16 vCPUs (AMD EPYC, Intel Xeon).", "PBEsol relaxation of the unit cell in our DFT code, with starts or steps proposed by the learned potential PET-MAD, and its Berry phases (12 atoms): 51 s on 8 vCPUs (AMD EPYC).", "PBEsol single points in our DFT code, with a search for lower electronic states, 2 runs (168 atoms): 216 to 307 s each on 16 vCPUs (AMD EPYC, Intel Xeon).", "LDA relaxation of the unit cell in our DFT code, with starts or steps proposed by the learned potential PET-MAD, and its Berry phases (12 atoms): 42 s on 8 vCPUs (AMD EPYC).", "LDA single points in our DFT code, with a search for lower electronic states, 2 runs (168 atoms): 222 to 264 s each on 16 vCPUs (AMD EPYC, Intel Xeon).", "HSE06 relaxation of the unit cell in our DFT code, with starts or steps proposed by the learned potential PET-MAD (12 atoms): 51 s on 8 vCPUs (AMD EPYC).", "HSE06 single points in our DFT code, with a search for lower electronic states, 2 runs (168 atoms): 2,705 to 9,624 s each on 16 vCPUs (AMD EPYC, Intel Xeon)."]}